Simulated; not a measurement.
{"material": "amorphous Si₀.₈Nb₀.₂O₂.₁ on GaN", "family": "amorphous insulators on GaN and silicon carbide", "design": {"channel": "GaN", "host": "Si", "guest": "Nb", "share": 0.2, "nitrogen": 0}, "what": "one periodic stack of amorphous Si₀.₈Nb₀.₂O₂.₁ and GaN(0001), with two interfaces", "formula": "Ga120Nb8H18N120O93Si32", "method": "Quenched from the melt with the learned potential PET-MAD, and partly relaxed in r²SCAN with the channel's inner planes held. The barriers use this stack's line-up, HSE06 edges for the channel, and dielectric-dependent PBE0 edges for the vibrating glass. The channel is two mirrored halves, whose backs are capped with hydrogen and face each other across a gap.", "check_against_measurements": {"summary": "Barriers for holes were compared with 18 photoemission values from three groups, mostly of simple oxides on GaN. A change of insulator within one group's values was 0.63 eV off, against 1.03 eV for predicting no change, but among the metal oxides alone it was hardly better than predicting no change. Barriers for electrons failed the same check (1.6 eV off, no better than no change), and oxynitrides, the interface's own dipole and the other properties are unchecked.", "properties": {"barrier for holes": {"bar": "missed, with an error in a change of 0.63 eV, where 0.5 was allowed and predicting no change gives 1.03", "least_change_taken_as_resolved": "0.65 eV"}}, "failed": {"barrier for electrons": "an error in a change of 1.63 eV, against a bar of 0.50 and 1.60 for predicting no change"}}, "known_limit": "Against 12 measured cases on GaN and SiC, ten of this method's conduction edges were within about 0.8 eV, as often high as low. MgO's was about 3 eV too low, and that of an oxide of Al and Ti 1.5 eV too high. So a change in the barrier for electrons between insulators was no better than predicting none.", "caveats": ["By our own rule, a cell is partly crystallised if its cations' strongest Bragg peak is over half a perfect crystal's. Glassy ones have 0.15 to 0.4 of it, and some lie between.", "The hybrid's gaps of these glasses can miss those of real films by about 2 eV either way. Silica's is 9.9 eV against a measured 8.9 (Afanas'ev and Stesmans, 2000), and MgO's barriers on GaN are 2.3 eV for holes and 0.1 for electrons, against a measured 1.2 and 2.8 (Supardan and colleagues, 2019)."], "against_photoemission": "This very pair wasn't compared. In the check's SiO₂ on GaN, the barrier for holes is within 0.1 eV of the median of 2 series of measurements (whose values span 1.2 eV). This design may miss by another amount.", "quench_ps": 13.8, "partly_crystallised": false, "strongest_bragg_peak_of_the_cations": 0.183, "barriers_ev": {"electrons": 2.784, "holes": 1.571}, "r2scan_gap_at_one_k_point_ev": 0.087, "largest_force_left_ev_angstrom": 0.115, "structure_from_learned_potential": {"lattice_angstrom": [[9.567, 5.524, 0.0], [-9.567, 5.524, 0.0], [0.0, 0.0, 49.284]], "sites_fractional": [["Ga", 0.0005, 0.4996, 0.5712], ["Ga", 0.1609, 0.8333, 0.5747], ["Ga", 0.0004, 0.0037, 0.5685], ["Ga", 0.1607, 0.3328, 0.5715], ["Ga", 0.3327, 0.6676, 0.5634], ["Ga", 0.3444, 0.1722, 0.5709], ["Ga", 0.5, 0.4987, 0.5691], ["Ga", 0.6729, 0.8477, 0.5706], ["Ga", 0.4911, 0.9943, 0.5686], ["Ga", 0.6701, 0.3345, 0.5667], ["Ga", 0.8339, 0.6678, 0.5641], ["Ga", 0.8334, 0.1695, 0.5706], ["N", 0.1662, 0.671, 0.5582], ["N", 0.3234, 0.9981, 0.557], ["N", 0.1737, 0.1711, 0.5584], ["N", 0.332, 0.4993, 0.5571], ["N", 0.5001, 0.8325, 0.5555], ["N", 0.5019, 0.3355, 0.5545], ["N", 0.6671, 0.6735, 0.5582], ["N", 0.8362, 0.007, 0.5553], ["N", 0.6612, 0.1608, 0.5567], ["N", 0.8399, 0.5046, 0.5554], ["N", 0.0009, 0.8346, 0.5563], ["N", 0.9985, 0.3361, 0.5557], ["Ga", 0.1644, 0.6676, 0.5171], ["Ga", 0.3308, 0.9998, 0.5174], ["Ga", 0.1686, 0.1679, 0.5177], ["Ga", 0.3323, 0.4979, 0.5165], ["Ga", 0.5014, 0.8346, 0.5158], ["Ga", 0.4993, 0.3324, 0.516], ["Ga", 0.6657, 0.6679, 0.5167], ["Ga", 0.8339, 0.0017, 0.5165], ["Ga", 0.6666, 0.1653, 0.5168], ["Ga", 0.8347, 0.4997, 0.5158], ["Ga", 0.0023, 0.835, 0.5165], ["Ga", 0.9996, 0.3334, 0.517], ["N", 0.0, 0.5, 0.5036], ["N", 0.1667, 0.8333, 0.5036], ["N", 0.0, 0.0, 0.5036], ["N", 0.1667, 0.3333, 0.5036], ["N", 0.3333, 0.6667, 0.5036], ["N", 0.3333, 0.1667, 0.5036], ["N", 0.5, 0.5, 0.5036], ["N", 0.6667, 0.8333, 0.5036], ["N", 0.5, 0.0, 0.5036], ["N", 0.6667, 0.3333, 0.5036], ["N", 0.8333, 0.6667, 0.5036], ["N", 0.8333, 0.1667, 0.5036], ["Ga", 0.0, 0.5, 0.4639], ["Ga", 0.1667, 0.8333, 0.4639], ["Ga", 0.0, 0.0, 0.4639], ["Ga", 0.1667, 0.3333, 0.4639], ["Ga", 0.3333, 0.6667, 0.4639], ["Ga", 0.3333, 0.1667, 0.4639], ["Ga", 0.5, 0.5, 0.4639], ["Ga", 0.6667, 0.8333, 0.4639], ["Ga", 0.5, 0.0, 0.4639], ["Ga", 0.6667, 0.3333, 0.4639], ["Ga", 0.8333, 0.6667, 0.4639], ["Ga", 0.8333, 0.1667, 0.4639], ["N", 0.1667, 0.6667, 0.4509], ["N", 0.3333, 1.0, 0.4509], ["N", 0.1667, 0.1667, 0.4509], ["N", 0.3333, 0.5, 0.4509], ["N", 0.5, 0.8333, 0.4509], ["N", 0.5, 0.3333, 0.4509], ["N", 0.6667, 0.6667, 0.4509], ["N", 0.8333, 1.0, 0.4509], ["N", 0.6667, 0.1667, 0.4509], ["N", 0.8333, 0.5, 0.4509], ["N", 0.0, 0.8333, 0.4509], ["N", 1.0, 0.3333, 0.4509], ["Ga", 0.1667, 0.6667, 0.4112], ["Ga", 0.3333, 1.0, 0.4112], ["Ga", 0.1667, 0.1667, 0.4112], ["Ga", 0.3333, 0.5, 0.4112], ["Ga", 0.5, 0.8333, 0.4112], ["Ga", 0.5, 0.3333, 0.4112], ["Ga", 0.6667, 0.6667, 0.4112], ["Ga", 0.8333, 1.0, 0.4112], ["Ga", 0.6667, 0.1667, 0.4112], ["Ga", 0.8333, 0.5, 0.4112], ["Ga", 0.0, 0.8333, 0.4112], ["Ga", 1.0, 0.3333, 0.4112], ["N", 0.0, 0.5, 0.3982], ["N", 0.1667, 0.8333, 0.3982], ["N", 0.0, 0.0, 0.3982], ["N", 0.1667, 0.3333, 0.3982], ["N", 0.3333, 0.6667, 0.3982], ["N", 0.3333, 0.1667, 0.3982], ["N", 0.5, 0.5, 0.3982], ["N", 0.6667, 0.8333, 0.3982], ["N", 0.5, 0.0, 0.3982], ["N", 0.6667, 0.3333, 0.3982], ["N", 0.8333, 0.6667, 0.3982], ["N", 0.8333, 0.1667, 0.3982], ["Ga", 0.0, 0.5, 0.3585], ["Ga", 0.1667, 0.8333, 0.3585], ["Ga", 0.0, 0.0, 0.3585], ["Ga", 0.1667, 0.3333, 0.3585], ["Ga", 0.3333, 0.6667, 0.3585], ["Ga", 0.3333, 0.1667, 0.3585], ["Ga", 0.5, 0.5, 0.3585], ["Ga", 0.6667, 0.8333, 0.3585], ["Ga", 0.5, 0.0, 0.3585], ["Ga", 0.6667, 0.3333, 0.3585], ["Ga", 0.8333, 0.6667, 0.3585], ["Ga", 0.8333, 0.1667, 0.3585], ["N", 0.1667, 0.6667, 0.3455], ["N", 0.3333, 1.0, 0.3455], ["N", 0.1667, 0.1667, 0.3455], ["N", 0.3333, 0.5, 0.3455], ["N", 0.5, 0.8333, 0.3455], ["N", 0.5, 0.3333, 0.3455], ["N", 0.6667, 0.6667, 0.3455], ["N", 0.8333, 1.0, 0.3455], ["N", 0.6667, 0.1667, 0.3455], ["N", 0.8333, 0.5, 0.3455], ["N", 0.0, 0.8333, 0.3455], ["N", 1.0, 0.3333, 0.3455], ["H", 0.3333, 1.0, 0.3248], ["H", 0.1667, 0.1667, 0.3248], ["H", 0.3333, 0.5, 0.3248], ["H", 0.5, 0.8333, 0.3248], ["H", 0.6667, 0.6667, 0.3248], ["H", 0.6667, 0.1667, 0.3248], ["H", 0.8333, 0.5, 0.3248], ["H", 0.0, 0.8333, 0.3248], ["H", 1.0, 0.3333, 0.3248], ["Ga", 0.0032, 0.4998, 0.0027], ["Ga", 0.1678, 0.8304, 0.9999], ["Ga", 0.002, 0.996, 0.9999], ["Ga", 0.1699, 0.3368, 0.0039], ["Ga", 0.3323, 0.6643, 0.0017], ["Ga", 0.3361, 0.1643, 0.0028], ["Ga", 0.4931, 0.4876, 0.0002], ["Ga", 0.6669, 0.8277, 0.0028], ["Ga", 0.5012, 0.996, 0.0034], ["Ga", 0.6683, 0.3286, 0.9969], ["Ga", 0.8338, 0.6598, 0.9993], ["Ga", 0.8406, 0.1685, 0.9989], ["N", 0.1695, 0.6688, 0.0144], ["N", 0.3322, 0.9967, 0.0143], ["N", 0.1677, 0.1649, 0.0128], ["N", 0.3374, 0.5023, 0.0146], ["N", 0.5008, 0.8295, 0.0146], ["N", 0.5051, 0.3281, 0.0134], ["N", 0.6646, 0.657, 0.0121], ["N", 0.8361, 0.9985, 0.0122], ["N", 0.6714, 0.1649, 0.0118], ["N", 0.8313, 0.493, 0.0126], ["N", 0.0001, 0.8289, 0.0124], ["N", 0.9995, 0.332, 0.0147], ["Ga", 0.1674, 0.6676, 0.0534], ["Ga", 0.3325, 0.999, 0.0535], ["Ga", 0.1665, 0.1659, 0.053], ["Ga", 0.3348, 0.5012, 0.0536], ["Ga", 0.4997, 0.8325, 0.0537], ["Ga", 0.502, 0.3331, 0.0528], ["Ga", 0.6664, 0.6644, 0.0524], ["Ga", 0.8342, 0.0008, 0.0525], ["Ga", 0.6685, 0.1681, 0.0521], ["Ga", 0.8321, 0.4985, 0.0523], ["Ga", 0.0, 0.8323, 0.0524], ["Ga", 0.9991, 0.333, 0.0536], ["N", 0.0, 0.5, 0.0657], ["N", 0.1667, 0.8333, 0.0657], ["N", 0.0, 0.0, 0.0657], ["N", 0.1667, 0.3333, 0.0657], ["N", 0.3333, 0.6667, 0.0657], ["N", 0.3333, 0.1667, 0.0657], ["N", 0.5, 0.5, 0.0657], ["N", 0.6667, 0.8333, 0.0657], ["N", 0.5, 0.0, 0.0657], ["N", 0.6667, 0.3333, 0.0657], ["N", 0.8333, 0.6667, 0.0657], ["N", 0.8333, 0.1667, 0.0657], ["Ga", 0.0, 0.5, 0.1054], ["Ga", 0.1667, 0.8333, 0.1054], ["Ga", 0.0, 0.0, 0.1054], ["Ga", 0.1667, 0.3333, 0.1054], ["Ga", 0.3333, 0.6667, 0.1054], ["Ga", 0.3333, 0.1667, 0.1054], ["Ga", 0.5, 0.5, 0.1054], ["Ga", 0.6667, 0.8333, 0.1054], ["Ga", 0.5, 0.0, 0.1054], ["Ga", 0.6667, 0.3333, 0.1054], ["Ga", 0.8333, 0.6667, 0.1054], ["Ga", 0.8333, 0.1667, 0.1054], ["N", 0.1667, 0.6667, 0.1184], ["N", 0.3333, 1.0, 0.1184], ["N", 0.1667, 0.1667, 0.1184], ["N", 0.3333, 0.5, 0.1184], ["N", 0.5, 0.8333, 0.1184], ["N", 0.5, 0.3333, 0.1184], ["N", 0.6667, 0.6667, 0.1184], ["N", 0.8333, 1.0, 0.1184], ["N", 0.6667, 0.1667, 0.1184], ["N", 0.8333, 0.5, 0.1184], ["N", 0.0, 0.8333, 0.1184], ["N", 1.0, 0.3333, 0.1184], ["Ga", 0.1667, 0.6667, 0.1581], ["Ga", 0.3333, 1.0, 0.1581], ["Ga", 0.1667, 0.1667, 0.1581], ["Ga", 0.3333, 0.5, 0.1581], ["Ga", 0.5, 0.8333, 0.1581], ["Ga", 0.5, 0.3333, 0.1581], ["Ga", 0.6667, 0.6667, 0.1581], ["Ga", 0.8333, 1.0, 0.1581], ["Ga", 0.6667, 0.1667, 0.1581], ["Ga", 0.8333, 0.5, 0.1581], ["Ga", 0.0, 0.8333, 0.1581], ["Ga", 1.0, 0.3333, 0.1581], ["N", 0.0, 0.5, 0.1711], ["N", 0.1667, 0.8333, 0.1711], ["N", 0.0, 0.0, 0.1711], ["N", 0.1667, 0.3333, 0.1711], ["N", 0.3333, 0.6667, 0.1711], ["N", 0.3333, 0.1667, 0.1711], ["N", 0.5, 0.5, 0.1711], ["N", 0.6667, 0.8333, 0.1711], ["N", 0.5, 0.0, 0.1711], ["N", 0.6667, 0.3333, 0.1711], ["N", 0.8333, 0.6667, 0.1711], ["N", 0.8333, 0.1667, 0.1711], ["Ga", 0.0, 0.5, 0.2108], ["Ga", 0.1667, 0.8333, 0.2108], ["Ga", 0.0, 0.0, 0.2108], ["Ga", 0.1667, 0.3333, 0.2108], ["Ga", 0.3333, 0.6667, 0.2108], ["Ga", 0.3333, 0.1667, 0.2108], ["Ga", 0.5, 0.5, 0.2108], ["Ga", 0.6667, 0.8333, 0.2108], ["Ga", 0.5, 0.0, 0.2108], ["Ga", 0.6667, 0.3333, 0.2108], ["Ga", 0.8333, 0.6667, 0.2108], ["Ga", 0.8333, 0.1667, 0.2108], ["N", 0.1667, 0.6667, 0.2238], ["N", 0.3333, 1.0, 0.2238], ["N", 0.1667, 0.1667, 0.2238], ["N", 0.3333, 0.5, 0.2238], ["N", 0.5, 0.8333, 0.2238], ["N", 0.5, 0.3333, 0.2238], ["N", 0.6667, 0.6667, 0.2238], ["N", 0.8333, 1.0, 0.2238], ["N", 0.6667, 0.1667, 0.2238], ["N", 0.8333, 0.5, 0.2238], ["N", 0.0, 0.8333, 0.2238], ["N", 1.0, 0.3333, 0.2238], ["H", 0.3333, 1.0, 0.2445], ["H", 0.1667, 0.1667, 0.2445], ["H", 0.3333, 0.5, 0.2445], ["H", 0.5, 0.8333, 0.2445], ["H", 0.6667, 0.6667, 0.2445], ["H", 0.6667, 0.1667, 0.2445], ["H", 0.8333, 0.5, 0.2445], ["H", 0.0, 0.8333, 0.2445], ["H", 1.0, 0.3333, 0.2445], ["O", 0.3397, 0.1352, 0.9632], ["Si", 0.726, 0.5444, 0.6576], ["O", 0.8553, 0.674, 0.8251], ["O", 0.851, 0.6197, 0.6348], ["O", 0.1324, 0.4059, 0.6568], ["O", 0.4796, 0.3121, 0.9234], ["O", 0.6318, 0.462, 0.7315], ["Nb", 0.1463, 0.6211, 0.936], ["Si", 0.7537, 0.6245, 0.7394], ["O", 0.9423, 0.0934, 0.9167], ["Si", 0.4135, 0.8405, 0.8027], ["Nb", 0.4556, 0.7447, 0.8823], ["Si", 0.2671, 0.9866, 0.8219], ["O", 0.7958, 0.5091, 0.6827], ["O", 0.1435, 0.0034, 0.901], ["Si", 0.2926, 0.067, 0.7124], ["Si", 0.8604, 0.6388, 0.9311], ["Si", 0.2245, 0.1133, 0.7687], ["O", 0.9203, 0.9284, 0.8098], ["O", 0.8609, 0.7784, 0.9189], ["Si", 0.9683, 0.8378, 0.8277], ["O", 0.2035, 0.4682, 0.7825], ["Si", 0.6969, 0.0437, 0.7955], ["O", 0.6612, 0.9149, 0.6034], ["O", 0.2861, 0.4703, 0.7012], ["O", 0.4224, 0.194, 0.6077], ["Si", 0.9633, 0.0575, 0.789], ["O", 0.6967, 0.2748, 0.7078], ["O", 0.89, 0.1998, 0.9621], ["O", 0.7077, 0.1952, 0.8002], ["Si", 0.5919, 0.3006, 0.7271], ["O", 0.1635, 0.2034, 0.8686], ["O", 0.2638, 0.0447, 0.7447], ["O", 0.1006, 0.8031, 0.6105], ["O", 0.6815, 0.4275, 0.8026], ["O", 0.0927, 0.732, 0.6634], ["Si", 0.5304, 0.0435, 0.9058], ["O", 0.6354, 0.813, 0.9658], ["Si", 0.5552, 0.6988, 0.6689], ["O", 0.0878, 0.441, 0.9202], ["O", 0.7459, 0.7476, 0.7255], ["O", 0.6854, 0.375, 0.602], ["Si", 0.3608, 0.2831, 0.9451], ["Nb", 0.5024, 0.8036, 0.9429], ["O", 0.103, 0.5903, 0.7513], ["O", 0.9721, 0.8715, 0.6503], ["Nb", 0.4379, 0.0263, 0.6347], ["O", 0.8388, 0.6435, 0.963], ["O", 0.0556, 0.038, 0.7663], ["O", 0.3149, 0.3923, 0.8201], ["Si", 0.9758, 0.0019, 0.6348], ["O", 0.2796, 0.7333, 0.7863], ["O", 0.407, 0.5889, 0.6547], ["O", 0.385, 0.9435, 0.8215], ["O", 0.2568, 0.6861, 0.6972], ["O", 0.4643, 0.9674, 0.9664], ["O", 0.4177, 0.4056, 0.9671], ["O", 0.5862, 0.2457, 0.7588], ["Si", 0.2475, 0.166, 0.6643], ["Si", 0.6973, 0.9744, 0.6339], ["O", 0.8532, 0.4072, 0.7656], ["O", 0.3211, 0.7393, 0.9156], ["Si", 0.5462, 0.3599, 0.6157], ["O", 0.2816, 0.2814, 0.77], ["O", 0.3501, 0.1049, 0.6564], ["O", 0.0171, 0.6665, 0.9218], ["O", 0.6039, 0.9768, 0.9249], ["Si", 0.3555, 0.6315, 0.7106], ["O", 0.8673, 0.334, 0.661], ["O", 0.7, 0.9526, 0.8223], ["O", 0.6154, 0.8466, 0.6545], ["Nb", 0.9965, 0.9676, 0.925], ["O", 0.4487, 0.7479, 0.824], ["O", 0.0129, 0.5041, 0.6086], ["O", 0.9986, 0.9161, 0.8576], ["O", 0.1146, 0.8486, 0.8194], ["Si", 0.2829, 0.4459, 0.6682], ["O", 0.5293, 0.7059, 0.9134], ["Si", 0.947, 0.5115, 0.7406], ["O", 0.9562, 0.9653, 0.6033], ["Si", 0.6348, 0.3311, 0.9278], ["Nb", 0.308, 0.39, 0.858], ["O", 0.4621, 0.4092, 0.8687], ["Si", 0.8302, 0.3843, 0.6889], ["Si", 0.7245, 0.5945, 0.8035], ["O", 0.1971, 0.8537, 0.9612], ["O", 0.902, 0.6268, 0.7358], ["Si", 0.2167, 0.3389, 0.7927], ["O", 0.3299, 0.6766, 0.9636], ["O", 0.7507, 0.4882, 0.9183], ["O", 0.3591, 0.643, 0.7435], ["O", 0.316, 0.5657, 0.8711], ["O", 0.2821, 0.0889, 0.7975], ["O", 0.3849, 0.0161, 0.9207], ["O", 0.3592, 0.8681, 0.6564], ["Si", 0.2384, 0.7984, 0.68], ["O", 0.1271, 0.3335, 0.607], ["O", 0.4882, 0.9388, 0.8796], ["Si", 0.3435, 0.9908, 0.9522], ["O", 0.0675, 0.2091, 0.8035], ["O", 0.5135, 0.7185, 0.6996], ["O", 0.333, 0.3325, 0.6647], ["O", 0.8457, 0.2108, 0.6066], ["O", 0.2744, 0.0569, 0.8516], ["O", 0.8599, 0.0447, 0.6439], ["Si", 0.7065, 0.3212, 0.7819], ["Si", 0.0082, 0.7554, 0.6383], ["O", 0.5445, 0.9349, 0.7829], ["O", 0.656, 0.3075, 0.9596], ["O", 0.5945, 0.3964, 0.647], ["O", 0.4954, 0.4658, 0.605], ["O", 0.4029, 0.9319, 0.6022], ["O", 0.626, 0.6581, 0.8159], ["O", 0.4447, 0.2057, 0.7122], ["O", 0.2081, 0.2345, 0.9324], ["O", 0.7493, 0.6441, 0.7729], ["O", 0.6235, 0.0731, 0.6398], ["O", 0.9522, 0.44, 0.7123], ["O", 0.8282, 0.0612, 0.778], ["O", 0.6347, 0.2124, 0.9072], ["O", 0.6658, 0.6439, 0.667], ["Nb", 0.9895, 0.3513, 0.6286], ["O", 0.1913, 0.1038, 0.6947], ["Si", 0.6103, 0.7843, 0.8288], ["O", 0.1259, 0.131, 0.6428], ["Si", 0.2376, 0.6061, 0.7653], ["Si", 0.1452, 0.0464, 0.869], ["O", 0.2719, 0.9207, 0.7017], ["O", 0.0439, 0.5441, 0.9667], ["Nb", 0.0475, 0.2747, 0.9397], ["O", 0.6122, 0.7726, 0.8622], ["O", 0.159, 0.3687, 0.9681], ["O", 0.0163, 0.9897, 0.9622]]}, "structure_after_r2scan": {"lattice_angstrom": [[9.567, 5.524, 0.0], [-9.567, 5.524, 0.0], [0.0, 0.0, 49.284]], "sites_fractional": [["Ga", 0.0016, 0.5012, 0.5703], ["Ga", 0.1631, 0.8367, 0.5744], ["Ga", 0.001, 0.004, 0.5684], ["Ga", 0.1614, 0.3344, 0.5711], ["Ga", 0.3341, 0.6697, 0.5641], ["Ga", 0.3477, 0.1749, 0.5705], ["Ga", 0.4993, 0.5007, 0.5689], ["Ga", 0.6755, 0.8516, 0.5708], ["Ga", 0.4932, 0.9965, 0.5692], ["Ga", 0.6716, 0.3387, 0.5662], ["Ga", 0.8342, 0.6666, 0.5658], ["Ga", 0.8343, 0.1717, 0.5702], ["N", 0.1681, 0.6737, 0.558], ["N", 0.326, 0.0002, 0.5568], ["N", 0.1747, 0.1721, 0.5585], ["N", 0.332, 0.5013, 0.5567], ["N", 0.5015, 0.8346, 0.5557], ["N", 0.5026, 0.3384, 0.554], ["N", 0.6686, 0.6755, 0.5585], ["N", 0.838, 0.0096, 0.555], ["N", 0.6617, 0.1642, 0.5568], ["N", 0.8424, 0.5067, 0.5545], ["N", 0.0007, 0.8344, 0.5564], ["N", 0.9994, 0.3377, 0.5552], ["Ga", 0.1649, 0.668, 0.5172], ["Ga", 0.3312, 1.0, 0.5175], ["Ga", 0.1687, 0.168, 0.5179], ["Ga", 0.3323, 0.4984, 0.5166], ["Ga", 0.5015, 0.8348, 0.5162], ["Ga", 0.4993, 0.3328, 0.5158], ["Ga", 0.6665, 0.6684, 0.5172], ["Ga", 0.8341, 0.002, 0.5165], ["Ga", 0.6664, 0.1656, 0.5171], ["Ga", 0.8351, 0.5005, 0.5157], ["Ga", 0.0016, 0.8343, 0.5168], ["Ga", 0.9996, 0.3336, 0.5168], ["N", 0.0, 0.5, 0.5036], ["N", 0.1667, 0.8333, 0.5036], ["N", 0.0, 0.0, 0.5036], ["N", 0.1667, 0.3333, 0.5036], ["N", 0.3333, 0.6667, 0.5036], ["N", 0.3333, 0.1667, 0.5036], ["N", 0.5, 0.5, 0.5036], ["N", 0.6667, 0.8333, 0.5036], ["N", 0.5, 0.0, 0.5036], ["N", 0.6667, 0.3333, 0.5036], ["N", 0.8333, 0.6667, 0.5036], ["N", 0.8333, 0.1667, 0.5036], ["Ga", 0.0, 0.5, 0.4639], ["Ga", 0.1667, 0.8333, 0.4639], ["Ga", 0.0, 0.0, 0.4639], ["Ga", 0.1667, 0.3333, 0.4639], ["Ga", 0.3333, 0.6667, 0.4639], ["Ga", 0.3333, 0.1667, 0.4639], ["Ga", 0.5, 0.5, 0.4639], ["Ga", 0.6667, 0.8333, 0.4639], ["Ga", 0.5, 0.0, 0.4639], ["Ga", 0.6667, 0.3333, 0.4639], ["Ga", 0.8333, 0.6667, 0.4639], ["Ga", 0.8333, 0.1667, 0.4639], ["N", 0.1667, 0.6667, 0.4509], ["N", 0.3333, 1.0, 0.4509], ["N", 0.1667, 0.1667, 0.4509], ["N", 0.3333, 0.5, 0.4509], ["N", 0.5, 0.8333, 0.4509], ["N", 0.5, 0.3333, 0.4509], ["N", 0.6667, 0.6667, 0.4509], ["N", 0.8333, 1.0, 0.4509], ["N", 0.6667, 0.1667, 0.4509], ["N", 0.8333, 0.5, 0.4509], ["N", 0.0, 0.8333, 0.4509], ["N", 1.0, 0.3333, 0.4509], ["Ga", 0.1667, 0.6667, 0.4112], ["Ga", 0.3333, 1.0, 0.4112], ["Ga", 0.1667, 0.1667, 0.4112], ["Ga", 0.3333, 0.5, 0.4112], ["Ga", 0.5, 0.8333, 0.4112], ["Ga", 0.5, 0.3333, 0.4112], ["Ga", 0.6667, 0.6667, 0.4112], ["Ga", 0.8333, 1.0, 0.4112], ["Ga", 0.6667, 0.1667, 0.4112], ["Ga", 0.8333, 0.5, 0.4112], ["Ga", 0.0, 0.8333, 0.4112], ["Ga", 1.0, 0.3333, 0.4112], ["N", 0.0, 0.5, 0.3982], ["N", 0.1667, 0.8333, 0.3982], ["N", 0.0, 0.0, 0.3982], ["N", 0.1667, 0.3333, 0.3982], ["N", 0.3333, 0.6667, 0.3982], ["N", 0.3333, 0.1667, 0.3982], ["N", 0.5, 0.5, 0.3982], ["N", 0.6667, 0.8333, 0.3982], ["N", 0.5, 0.0, 0.3982], ["N", 0.6667, 0.3333, 0.3982], ["N", 0.8333, 0.6667, 0.3982], ["N", 0.8333, 0.1667, 0.3982], ["Ga", 0.0, 0.5, 0.3585], ["Ga", 0.1667, 0.8333, 0.3585], ["Ga", 0.0, 0.0, 0.3585], ["Ga", 0.1667, 0.3333, 0.3585], ["Ga", 0.3333, 0.6667, 0.3585], ["Ga", 0.3333, 0.1667, 0.3585], ["Ga", 0.5, 0.5, 0.3585], ["Ga", 0.6667, 0.8333, 0.3585], ["Ga", 0.5, 0.0, 0.3585], ["Ga", 0.6667, 0.3333, 0.3585], ["Ga", 0.8333, 0.6667, 0.3585], ["Ga", 0.8333, 0.1667, 0.3585], ["N", 0.1667, 0.6667, 0.3455], ["N", 0.3333, 1.0, 0.3455], ["N", 0.1667, 0.1667, 0.3455], ["N", 0.3333, 0.5, 0.3455], ["N", 0.5, 0.8333, 0.3455], ["N", 0.5, 0.3333, 0.3455], ["N", 0.6667, 0.6667, 0.3455], ["N", 0.8333, 1.0, 0.3455], ["N", 0.6667, 0.1667, 0.3455], ["N", 0.8333, 0.5, 0.3455], ["N", 0.0, 0.8333, 0.3455], ["N", 1.0, 0.3333, 0.3455], ["H", 0.3333, 1.0, 0.3248], ["H", 0.1667, 0.1667, 0.3248], ["H", 0.3333, 0.5, 0.3248], ["H", 0.5, 0.8333, 0.3248], ["H", 0.6667, 0.6667, 0.3248], ["H", 0.6667, 0.1667, 0.3248], ["H", 0.8333, 0.5, 0.3248], ["H", 0.0, 0.8333, 0.3248], ["H", 1.0, 0.3333, 0.3248], ["Ga", 0.0015, 0.4994, 0.0024], ["Ga", 0.165, 0.8292, 0.9998], ["Ga", 0.0002, 0.9954, 0.9993], ["Ga", 0.1682, 0.3366, 0.0034], ["Ga", 0.3308, 0.6645, 0.0011], ["Ga", 0.3342, 0.1644, 0.0028], ["Ga", 0.4904, 0.4867, 0.9999], ["Ga", 0.6647, 0.8277, 0.0015], ["Ga", 0.4993, 0.9959, 0.0025], ["Ga", 0.6664, 0.3291, 0.9964], ["Ga", 0.8316, 0.6596, 0.9988], ["Ga", 0.8385, 0.1685, 0.9988], ["N", 0.1683, 0.6686, 0.0142], ["N", 0.3307, 0.9963, 0.014], ["N", 0.1657, 0.1646, 0.0127], ["N", 0.3353, 0.5024, 0.0144], ["N", 0.4993, 0.8299, 0.0141], ["N", 0.5035, 0.3281, 0.0133], ["N", 0.6623, 0.6574, 0.0116], ["N", 0.8341, 0.9979, 0.0118], ["N", 0.6691, 0.165, 0.0114], ["N", 0.8296, 0.4932, 0.0124], ["N", 0.9981, 0.8285, 0.0122], ["N", 0.998, 0.3319, 0.0147], ["Ga", 0.1673, 0.6675, 0.0533], ["Ga", 0.3325, 0.9989, 0.0534], ["Ga", 0.1661, 0.1659, 0.053], ["Ga", 0.3344, 0.5013, 0.0535], ["Ga", 0.4996, 0.8326, 0.0533], ["Ga", 0.5019, 0.3333, 0.0528], ["Ga", 0.6661, 0.6647, 0.0521], ["Ga", 0.8338, 0.0005, 0.0523], ["Ga", 0.668, 0.168, 0.0519], ["Ga", 0.8318, 0.4985, 0.0522], ["Ga", 0.9997, 0.8323, 0.0523], ["Ga", 0.9989, 0.333, 0.0535], ["N", 0.0, 0.5, 0.0657], ["N", 0.1667, 0.8333, 0.0657], ["N", 0.0, 0.0, 0.0657], ["N", 0.1667, 0.3333, 0.0657], ["N", 0.3333, 0.6667, 0.0657], ["N", 0.3333, 0.1667, 0.0657], ["N", 0.5, 0.5, 0.0657], ["N", 0.6667, 0.8333, 0.0657], ["N", 0.5, 0.0, 0.0657], ["N", 0.6667, 0.3333, 0.0657], ["N", 0.8333, 0.6667, 0.0657], ["N", 0.8333, 0.1667, 0.0657], ["Ga", 0.0, 0.5, 0.1054], ["Ga", 0.1667, 0.8333, 0.1054], ["Ga", 0.0, 0.0, 0.1054], ["Ga", 0.1667, 0.3333, 0.1054], ["Ga", 0.3333, 0.6667, 0.1054], ["Ga", 0.3333, 0.1667, 0.1054], ["Ga", 0.5, 0.5, 0.1054], ["Ga", 0.6667, 0.8333, 0.1054], ["Ga", 0.5, 0.0, 0.1054], ["Ga", 0.6667, 0.3333, 0.1054], ["Ga", 0.8333, 0.6667, 0.1054], ["Ga", 0.8333, 0.1667, 0.1054], ["N", 0.1667, 0.6667, 0.1184], ["N", 0.3333, 1.0, 0.1184], ["N", 0.1667, 0.1667, 0.1184], ["N", 0.3333, 0.5, 0.1184], ["N", 0.5, 0.8333, 0.1184], ["N", 0.5, 0.3333, 0.1184], ["N", 0.6667, 0.6667, 0.1184], ["N", 0.8333, 1.0, 0.1184], ["N", 0.6667, 0.1667, 0.1184], ["N", 0.8333, 0.5, 0.1184], ["N", 0.0, 0.8333, 0.1184], ["N", 1.0, 0.3333, 0.1184], ["Ga", 0.1667, 0.6667, 0.1581], ["Ga", 0.3333, 1.0, 0.1581], ["Ga", 0.1667, 0.1667, 0.1581], ["Ga", 0.3333, 0.5, 0.1581], ["Ga", 0.5, 0.8333, 0.1581], ["Ga", 0.5, 0.3333, 0.1581], ["Ga", 0.6667, 0.6667, 0.1581], ["Ga", 0.8333, 1.0, 0.1581], ["Ga", 0.6667, 0.1667, 0.1581], ["Ga", 0.8333, 0.5, 0.1581], ["Ga", 0.0, 0.8333, 0.1581], ["Ga", 1.0, 0.3333, 0.1581], ["N", 0.0, 0.5, 0.1711], ["N", 0.1667, 0.8333, 0.1711], ["N", 0.0, 0.0, 0.1711], ["N", 0.1667, 0.3333, 0.1711], ["N", 0.3333, 0.6667, 0.1711], ["N", 0.3333, 0.1667, 0.1711], ["N", 0.5, 0.5, 0.1711], ["N", 0.6667, 0.8333, 0.1711], ["N", 0.5, 0.0, 0.1711], ["N", 0.6667, 0.3333, 0.1711], ["N", 0.8333, 0.6667, 0.1711], ["N", 0.8333, 0.1667, 0.1711], ["Ga", 0.0, 0.5, 0.2108], ["Ga", 0.1667, 0.8333, 0.2108], ["Ga", 0.0, 0.0, 0.2108], ["Ga", 0.1667, 0.3333, 0.2108], ["Ga", 0.3333, 0.6667, 0.2108], ["Ga", 0.3333, 0.1667, 0.2108], ["Ga", 0.5, 0.5, 0.2108], ["Ga", 0.6667, 0.8333, 0.2108], ["Ga", 0.5, 0.0, 0.2108], ["Ga", 0.6667, 0.3333, 0.2108], ["Ga", 0.8333, 0.6667, 0.2108], ["Ga", 0.8333, 0.1667, 0.2108], ["N", 0.1667, 0.6667, 0.2238], ["N", 0.3333, 1.0, 0.2238], ["N", 0.1667, 0.1667, 0.2238], ["N", 0.3333, 0.5, 0.2238], ["N", 0.5, 0.8333, 0.2238], ["N", 0.5, 0.3333, 0.2238], ["N", 0.6667, 0.6667, 0.2238], ["N", 0.8333, 1.0, 0.2238], ["N", 0.6667, 0.1667, 0.2238], ["N", 0.8333, 0.5, 0.2238], ["N", 0.0, 0.8333, 0.2238], ["N", 1.0, 0.3333, 0.2238], ["H", 0.3333, 1.0, 0.2445], ["H", 0.1667, 0.1667, 0.2445], ["H", 0.3333, 0.5, 0.2445], ["H", 0.5, 0.8333, 0.2445], ["H", 0.6667, 0.6667, 0.2445], ["H", 0.6667, 0.1667, 0.2445], ["H", 0.8333, 0.5, 0.2445], ["H", 0.0, 0.8333, 0.2445], ["H", 1.0, 0.3333, 0.2445], ["O", 0.3312, 0.1318, 0.9633], ["Si", 0.732, 0.5611, 0.6561], ["O", 0.8349, 0.7107, 0.8193], ["O", 0.8566, 0.6394, 0.6331], ["O", 0.1376, 0.4274, 0.655], ["O", 0.4664, 0.3111, 0.9233], ["O", 0.6431, 0.4892, 0.7271], ["Nb", 0.1385, 0.6229, 0.9358], ["Si", 0.7696, 0.6537, 0.7335], ["O", 0.9306, 0.0929, 0.9169], ["Si", 0.3993, 0.8777, 0.7962], ["Nb", 0.4435, 0.756, 0.8807], ["Si", 0.2481, 0.0163, 0.8177], ["O", 0.8071, 0.5298, 0.6806], ["O", 0.1268, 0.0087, 0.8975], ["Si", 0.2853, 0.0928, 0.7104], ["Si", 0.8509, 0.6398, 0.9306], ["Si", 0.2122, 0.1536, 0.7654], ["O", 0.9167, 0.9748, 0.8062], ["O", 0.8559, 0.7814, 0.9183], ["Si", 0.9519, 0.8717, 0.8231], ["O", 0.2357, 0.5249, 0.7872], ["Si", 0.6831, 0.0795, 0.793], ["O", 0.6681, 0.9322, 0.6025], ["O", 0.2906, 0.4908, 0.6992], ["O", 0.4385, 0.2027, 0.6063], ["Si", 0.9576, 0.106, 0.7862], ["O", 0.6825, 0.2876, 0.7037], ["O", 0.8807, 0.2, 0.9618], ["O", 0.6862, 0.2262, 0.7992], ["Si", 0.5866, 0.3238, 0.7236], ["O", 0.1423, 0.2193, 0.868], ["O", 0.2507, 0.079, 0.7424], ["O", 0.1074, 0.8186, 0.6103], ["O", 0.6642, 0.4627, 0.7969], ["O", 0.0997, 0.7487, 0.663], ["Si", 0.514, 0.0456, 0.9046], ["O", 0.6303, 0.8159, 0.9645], ["Si", 0.5615, 0.7176, 0.6681], ["O", 0.0829, 0.4424, 0.92], ["O", 0.7772, 0.77, 0.7148], ["O", 0.6921, 0.409, 0.5996], ["Si", 0.3486, 0.278, 0.9454], ["Nb", 0.495, 0.8015, 0.9415], ["O", 0.0942, 0.5661, 0.7506], ["O", 0.9805, 0.889, 0.6503], ["Nb", 0.4434, 0.0393, 0.6347], ["O", 0.8296, 0.6433, 0.9624], ["O", 0.045, 0.0893, 0.762], ["O", 0.3164, 0.4029, 0.8206], ["Si", 0.9814, 0.0148, 0.6337], ["O", 0.2705, 0.7763, 0.7777], ["O", 0.4117, 0.6128, 0.6533], ["O", 0.3686, 0.9777, 0.8153], ["O", 0.2599, 0.7087, 0.6984], ["O", 0.4601, 0.9683, 0.9655], ["O", 0.4054, 0.3994, 0.9675], ["O", 0.5733, 0.2686, 0.7554], ["Si", 0.2528, 0.1865, 0.6612], ["Si", 0.7065, 0.9936, 0.6331], ["O", 0.838, 0.4219, 0.7637], ["O", 0.3104, 0.7423, 0.9156], ["Si", 0.5494, 0.3718, 0.6152], ["O", 0.2788, 0.3235, 0.7676], ["O", 0.357, 0.1253, 0.6548], ["O", 0.0058, 0.6625, 0.9213], ["O", 0.5871, 0.9722, 0.922], ["Si", 0.3596, 0.6504, 0.7099], ["O", 0.866, 0.345, 0.6595], ["O", 0.6809, 0.9792, 0.8185], ["O", 0.6275, 0.8656, 0.6535], ["Nb", 0.9906, 0.9714, 0.9245], ["O", 0.4284, 0.7782, 0.8166], ["O", 0.01, 0.5117, 0.6076], ["O", 0.9791, 0.9388, 0.854], ["O", 0.0963, 0.8781, 0.8146], ["Si", 0.2886, 0.468, 0.6663], ["O", 0.5188, 0.7084, 0.9109], ["Si", 0.9427, 0.5191, 0.7394], ["O", 0.948, 0.9644, 0.6028], ["Si", 0.623, 0.3329, 0.9275], ["Nb", 0.2909, 0.4052, 0.8579], ["O", 0.4407, 0.4261, 0.8716], ["Si", 0.8259, 0.3953, 0.6871], ["Si", 0.7102, 0.6304, 0.7965], ["O", 0.1913, 0.85, 0.9611], ["O", 0.9156, 0.6467, 0.7348], ["Si", 0.2237, 0.3776, 0.7929], ["O", 0.3261, 0.675, 0.963], ["O", 0.7367, 0.4906, 0.9177], ["O", 0.3626, 0.6583, 0.7426], ["O", 0.2989, 0.5854, 0.8681], ["O", 0.2597, 0.1238, 0.7948], ["O", 0.3702, 0.0163, 0.9204], ["O", 0.3665, 0.8868, 0.6577], ["Si", 0.242, 0.8199, 0.6807], ["O", 0.1253, 0.3421, 0.6061], ["O", 0.4665, 0.9456, 0.8777], ["Si", 0.3359, 0.9888, 0.9521], ["O", 0.0649, 0.2557, 0.801], ["O", 0.5176, 0.7368, 0.6986], ["O", 0.3358, 0.3532, 0.6612], ["O", 0.8453, 0.2204, 0.6056], ["O", 0.2548, 0.0797, 0.8481], ["O", 0.8709, 0.0651, 0.6427], ["Si", 0.6892, 0.3484, 0.7791], ["Si", 0.0147, 0.772, 0.6381], ["O", 0.5365, 0.9744, 0.778], ["O", 0.6472, 0.3093, 0.9591], ["O", 0.6034, 0.4089, 0.6461], ["O", 0.4814, 0.4632, 0.6047], ["O", 0.407, 0.9386, 0.6028], ["O", 0.6059, 0.6899, 0.8078], ["O", 0.4361, 0.2334, 0.7094], ["O", 0.1946, 0.2267, 0.9327], ["O", 0.7478, 0.6822, 0.7661], ["O", 0.63, 0.0891, 0.639], ["O", 0.9404, 0.4422, 0.7113], ["O", 0.8209, 0.1098, 0.7762], ["O", 0.6207, 0.2136, 0.9067], ["O", 0.6637, 0.6545, 0.6639], ["Nb", 0.9897, 0.3613, 0.6279], ["O", 0.1863, 0.1248, 0.6909], ["Si", 0.5859, 0.8092, 0.8227], ["O", 0.1372, 0.1438, 0.6378], ["Si", 0.2417, 0.631, 0.764], ["Si", 0.1256, 0.0633, 0.8664], ["O", 0.2692, 0.9457, 0.7011], ["O", 0.0357, 0.5429, 0.9664], ["Nb", 0.0384, 0.2752, 0.9396], ["O", 0.5833, 0.7853, 0.8561], ["O", 0.1513, 0.3675, 0.9678], ["O", 0.0122, 0.988, 0.9618]]}, "definitions": "The barrier for holes is the channel's valence edge less the insulator's, and that for electrons is the insulator's conduction edge less the channel's. By our own rule, the glass's valence edge passes over one filled level for every 20 anions, which in oxides usually puts it 0.2 to 0.7 eV under the highest, and with nitrogen can put it further. Its conduction edge passes over up to as many empty levels that are spread over fewer than ten atoms.", "run_times": ["r²SCAN and HSE06 on the channel's crystal (4 atoms): 11 s on 16 vCPUs (Intel Xeon).", "melt, quench and vibrations of the glass with PET-MAD, 6 runs (124 atoms): 2,899 to 3,081 s each on 4 vCPUs (AMD EPYC).", "r²SCAN relaxation of the glass in the DFT code, 6 runs (124 atoms): 140 to 520 s each on 16 vCPUs (AMD EPYC, Intel Xeon).", "levels of the glass in the DFT code, once with HSE06 and twice with dielectric-dependent PBE0, 6 runs (124 atoms): 265 to 949 s each on 16 vCPUs (AMD EPYC, Intel Xeon).", "melt and quench of the insulator on the channel with PET-MAD, 10 runs (301 atoms): 733 to 3,755 s each on 16 vCPUs (AMD EPYC, Intel Xeon).", "r²SCAN relaxation of the stack in the DFT code, 10 runs (391 atoms): 423 to 1,255 s each on 16 vCPUs (AMD EPYC, Intel Xeon)."]}